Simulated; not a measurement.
{"formula": "Tl2Pd2US4", "space_group": "C2/m", "property": "electric field gradients and quadrupole couplings", "method": {"name": "r²SCAN", "program": "dft", "known_error": "In our tests on 74 crystals, none a known magnet or with a U, 83 quadrupole couplings lay typically 10% from the measured ones, but small ones can be far off, and in four salts with nearly degenerate d orbitals Fe's Mössbauer splittings were mostly 1.6 to 3 times too large."}, "notes": ["The gradients are for atoms at rest. Vzz is the tensor's principal value of largest size. A coupling is the size of eQVzz/h, for the isotope's tabulated quadrupole moment Q (Stone, IAEA, INDC(NDS)-0833, 2021). A site's number counts its element's sites in the structure's order.", "Spin–orbit coupling is left out, which can move the gradients at and beside Tl and U. In our tests it moved some heavy elements' by next to nothing, and Bi's in Bi₂Se₃ by over half.", "We haven't compared a gradient at Tl with measurement, so the known error doesn't cover it.", "The gradients are those of the magnetic state, whose order, uneven filling of the orbitals or slight distortion can give a site a gradient or an asymmetry that the structure's symmetry forbids. Where it makes a site's atoms differ, the largest is given. An NQR line leaves out the hyperfine field of that order, which would split it.", "The remaining notes are on the crystal's structure and ground state.", "A partly filled 5f shell has several states in r²SCAN, and a calculation can end in one that is up to 0.1 eV per atom above the lowest, with another gap and another ranking of the magnetic orders. In our tests, r²SCAN's volumes for metals with moments on uranium ran from 4% too small to 7% too large.", "DFT can miss strong correlation in the 5f bands of uranium, so the real states at the Fermi level may be quite different.", "r²SCAN can give a metal moments that are too large, or that the real one lacks, and can choose the wrong order."], "caution": "Some of these results are doubtful; see the notes after them.", "structure": {"cell": {"a": 14.398, "b": 4.021, "c": 7.738, "beta": 110.17}, "sites": [["Tl", "4i", 0.1367, 0, 0.5843], ["Pd", "4i", 0.3057, 0, -0.0358], ["U", "2a", 0, 0, 0], ["S", "4i", 0.1916, 0, 0.1945], ["S", "4i", 0.4781, 0, 0.2132]], "relaxed_in": "r²SCAN", "starting_structure": "a calculated one from the Alexandria database"}, "values": {"sites": {"Tl": {"Vzz_1e21_V_per_m2": -16.6, "asymmetry": 0.12}, "Pd": {"Vzz_1e21_V_per_m2": null}, "U": {"Vzz_1e21_V_per_m2": null}, "S1": {"Vzz_1e21_V_per_m2": 6.88, "asymmetry": 0.99, "isotope": "33S", "quadrupole_coupling_size_MHz": 11.5, "highest_NQR_line_MHz": 6.65}, "S2": {"Vzz_1e21_V_per_m2": 2.69, "asymmetry": 0.16, "Vzz_axis": "towards a neighbouring Pd", "isotope": "33S", "quadrupole_coupling_size_MHz": 4.52, "highest_NQR_line_MHz": 2.27}}}, "ground_state": {"method": "r²SCAN", "program": "dft", "energy_above_hull_meV_per_atom": 55, "magnetic_order": "antiferromagnetic"}, "notes_on_the_results": {"notes": ["In 10²¹ V/m², Vzz comes out as +6.32 (asymmetry 0.03) at Pd. That isn't given as a value, since it's what is left of large parts that cancel, on which our codes have disagreed.", "In 10²¹ V/m², Vzz comes out as +23.6 (asymmetry 0.22) at U. That isn't given as a value, since the f shell may be partly filled, and this calculation can't be relied on for which of its orbitals are filled.", "By Löwdin's projections, S1's p orbital along the axis of Vzz holds 1.41 electrons, and the two across it 1.53 each on average; S2's p orbital along the axis of Vzz holds 1.51 electrons, and the two across it 1.49 each on average. These counts move charge from anions to cations, so they compare only between sites with like neighbours, and to about 0.03 electron. In our tests an imbalance of under 0.2 electron followed the gradient poorly.", "At Tl, a coarser mesh of k-points may change the gradient by up to a quarter, or by 0.04 × 10²¹ V/m² where it is small.", "Where the asymmetry is near 1, Vzz's sign and axis say little.", "The remaining notes are on the crystal's structure and ground state.", "The ground state's moments on uranium are the spins alone, without the orbital moments that spin–orbit coupling brings. The real moments on uranium, and their order, may be quite different, and in many such metals they vanish.", "The ground state's bands, in r²SCAN, touch or overlap only slightly, and that functional can close a real gap."]}, "run_times": {"this_property": ["r²SCAN single point with electric field gradients (18 atoms, 504 k-points, spin-polarised): 36 min on 32 vCPUs (Intel Xeon).", "r²SCAN single point with electric field gradients (18 atoms, 252 k-points, spin-polarised): 25 min on 16 vCPUs (Intel Xeon).", "r²SCAN single point (18 atoms, 252 k-points, spin-polarised): 20 min on 16 vCPUs (Intel Xeon).", "Together these used 31 vCPU-hours."]}}